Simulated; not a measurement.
{"formula": "FeIrAl2", "space_group": "I4/mmm", "property": "magnetic ground state among collinear orders", "method": {"name": "r²SCAN", "program": "dft", "known_error": "On metals of V to Ni other than oxides and halides in our tests, it told rightly whether a magnet has a net moment or is an antiferromagnet in 82 of 96, made strong magnets' net moments 14% too large on average, and gave moments to 13 of 22 that have no magnetic order. Its competing phases and elements may have used any of our builds. Put on one zero, their energies agreed within 0.13 meV per atom in nine of ten, but about one magnetic run in fifty ended in another state."}, "notes": ["The moments are spins alone, and a site's is that within a sphere whose radius is about 0.4 of its atom's shortest bond.", "A label such as Fe2 counts that element's sites, in the structure's order.", "The values with spin–orbit coupling rest on a further run, with no atom moved and the spins started along c. All the others leave it out.", "Moments that are too large can reverse the polarisation's sign, as they do in iron.", "r²SCAN puts the magnetic metals Cr, Fe and Co too low in energy beside many of their compounds, so one that has been made can seem unstable, most of all where that element is among its competing phases.", "In our tests r²SCAN made most magnetic metals' net moments too large, a few by over half. A weak moment can be several times too large, and even a large one may not be real."], "caution": "Some of these results are doubtful; see the notes after them.", "structure": {"cell": {"a": 5.944, "c": 11.587}, "sites": [["Fe", "4e", 0, 0, 0.1086], ["Fe", "4e", 0, 0, 0.3691], ["Ir", "8g", 0, 0.5, 0.1251], ["Al", "8f", 0.25, 0.25, 0.25], ["Al", "8h", 0.2646, 0.2646, 0]], "relaxed_in": "r²SCAN", "starting_structure": "a calculated one from the Open Quantum Materials Database"}, "values": {"magnetic_order": "ferromagnetic", "kind_of_order_is_decided_in_this_method": true, "net_moment_μB_per_formula_unit": 0.88, "magnetisation_T": 0.2, "site_moments_μB": {"Fe2": -0.19, "Fe1": 2.19}, "spin_polarisation_at_fermi_level_percent": -20, "with_spin_orbit": {"sizes_of_spin_moments_μB": {"Fe": {"from": 0.23, "to": 2.18}}, "net_spin_moment_μB_per_formula_unit": 0.86}, "without_it_on_the_same_k_points": {"sizes_of_spin_moments_μB": {"Fe": {"from": 0.2, "to": 2.2}}, "net_spin_moment_μB_per_formula_unit": 0.87}, "list_of_orders": [{"order": "spins opposed in none of the Fe–Fe pairs at 2.91 Å and 3/4 at 4.17 Å (1.9 μB on Fe)", "energy_meV_per_magnetic_atom": -80}, {"order": "spins opposed in none of the Fe–Fe pairs at 2.91 Å and half at 4.17 Å (1.6 μB on Fe)", "energy_meV_per_magnetic_atom": -66}, {"order": "spins opposed in half of the Fe–Fe pairs at 2.91 Å and half at 4.17 Å (1.4 μB on Fe)", "energy_meV_per_magnetic_atom": -56}, {"order": "spins opposed in all of the Fe–Fe pairs at 2.91 Å and half at 4.17 Å", "energy_meV_per_magnetic_atom": -34}, {"order": "parallel spins (0.9 μB on Fe)", "energy_meV_per_magnetic_atom": 0}]}, "ground_state": {"method": "r²SCAN", "program": "dft", "energy_above_hull_meV_per_atom": 59}, "notes_on_the_results": {"notes": ["By their coarse meshes of k-points, the list's energies can be several meV off.", "The polarisation is averaged over about 0.1 eV, and is negative since it favours the minority spin.", "The crystal's relaxation began in space group P4/mmm with 4 atoms in the primitive cell, and didn't keep that symmetry.", "Another structure of this formula, one from the Materials Project in space group Fm-3m, lies 18 meV per atom below the crystal.", "This is the lowest state found from 15 collinear starts. The list's distances and energies, per magnetic atom, are from rougher runs with fewer k-points, on the structure relaxed from parallel spins. With the two compared states relaxed and with the full k-points, the best other state lies 74 meV per magnetic atom higher. The list leaves out further states, from −22 up. The atoms that count as magnetic here are half of the Fe.", "The list's differences are far larger than the final runs', so its states probably have other fillings of the orbitals, and those differences aren't couplings of the spins."]}}